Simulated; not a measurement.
{"formula": "Cu2MnBr8", "space_group": "P-1", "property": "relaxed structure and formation energy", "method": {"name": "r²SCAN+U+rVV10 (U = 1.7 eV on Mn)", "program": "dft", "known_error": "On oxides and halides with a U in our tests, it missed measured formation enthalpies by 0.03 eV per atom and volumes by 2% on average. Its competing phases and elements may have used any of our builds. Put on one zero, their energies agreed within 0.13 meV per atom in nine of ten, but about one magnetic run in fifty ended in another state."}, "notes": ["A learned potential took the relaxation's first steps, and DFT finished it. No distortion of lower symmetry was looked for, except any that an order of spins or orbitals brings, so the crystal may be unstable against one.", "The hull is built from a list of measured and predicted phases of these elements, in the same method. Most of those were relaxed by a learned potential and then loosely by DFT, which in a few left the potential's cell as it was.", "The energies of the metals with a U, and of O₂, F₂ and Cl₂, each have a shift that is fitted to measured formation enthalpies.", "A label such as Br1 counts that element's sites, in the structure's order.", "The formation energy is relative to fcc Cu, Mn's fitted energy and solid Br₂.", "Our list of phases has no other structure of this formula, so none was compared.", "r²SCAN binds monovalent Cu in halides too weakly against divalent Cu and the metal, by 0.3 to 0.5 eV for each Cu atom in our tests against measurement. So it makes the real CuCl, CuBr and CuI unstable, and halides with less Cu too stable.", "Its gap is called direct or indirect in the zone of the magnetic cell, which is twice as large as the crystal's primitive cell and folds its bands.", "r²SCAN+U+rVV10 can choose the wrong magnetic order, or give one to a crystal that really has none."], "caution": "Some of these results are doubtful; see the notes after them.", "structure": {"cell": {"a": 6.451, "b": 7.073, "c": 7.263, "alpha": 82.47, "beta": 66.69, "gamma": 89.67}, "sites": [["Cu", "2i", 0.4338, 0.7653, 0.1184], ["Mn", "1a", 0, 0, 0], ["Br", "2i", 0.0494, 0.8176, 0.3257], ["Br", "2i", 0.1924, 0.3298, 0.0389], ["Br", "2i", 0.355, 0.5836, 0.4593], ["Br", "2i", 0.4108, 0.8925, 0.8006]], "relaxed_in": "r²SCAN+U+rVV10 (U = 1.7 eV on Mn)", "before_relaxation": {"source": "a calculated one from the Alexandria database", "space_group": "C2/m", "cell": {"a": 11.122, "b": 11.051, "c": 6.404, "beta": 107.17}, "sites": [["Cu", "4i", 0.1982, 0, 0.6767], ["Mn", "2a", 0, 0, 0], ["Br", "4i", 0.2129, 0, 0.319], ["Br", "4i", 0.4218, 0, 0.8059], ["Br", "8j", 0.0893, 0.1582, 0.8214]]}}, "values": {"formation_energy_eV_per_atom": -0.506, "energy_above_hull_meV_per_atom": 67, "gap_is_direct": false, "least_direct_gap_eV": 0.55, "density_g_per_cm3": 4.53, "volume_Å3_per_atom": 27.39, "magnetic_order": "antiferromagnetic", "kind_of_order_is_decided_in_this_method": true, "net_moment_μB_per_formula_unit": 0.0, "dimensions_of_bonding": 2, "is_polar": false, "nearest_neighbours_Å": {"Cu–Br": 2.36, "Br–Br": 2.43, "Mn–Br": 2.63}, "neighbours": {"Cu": "5 Br (4 at 2.36 to 2.49 and 1 at 2.84 Å) [CuBr₅ square pyramid]", "Mn": "6 Br (2 at 2.63, 2 at 2.67 and 2 at 2.75 Å) [MnBr₆ octahedron, angles 84 to 96°]", "Br1": "1 Cu at 2.39 Å and 1 Mn at 2.67 Å (Cu–Br–Mn 90°)", "Br2": "1 Cu at 2.36 Å and 1 Mn at 2.75 Å (Cu–Br–Mn 94°)", "Br3": "1 Br at 2.43 Å and 1 Cu at 2.49 Å (Br–Br–Cu 122°)", "Br4": "2 Cu at 2.42 and 2.84 Å and 1 Mn at 2.63 Å"}, "shortest_distances_of_other_pairs_Å": {"Cu–Cu": 3.48, "Cu–Mn": 3.58}, "lowest_mixture_of_other_formulas": [{"formula": "CuBr2", "space_group": "C2/m", "share_of_atoms": 0.545, "formation_energy_eV_per_atom": -0.422, "structure_is_from": "the Materials Project"}, {"formula": "MnBr2", "space_group": "P-3m1", "share_of_atoms": 0.273, "formation_energy_eV_per_atom": -1.259, "structure_is_from": "the Materials Project"}, {"formula": "Br2", "share_of_atoms": 0.182}], "energy_above_that_mixture_meV_per_atom": 67}, "notes_on_the_results": {"notes": ["The crystal's relaxation began in space group C2/m with 11 atoms in the primitive cell, and didn't keep that symmetry.", "Through its 5 Br, Cu shares edges with 1 Cu and 2 Mn. Through its 6 Br, Mn shares edges with 4 Cu.", "The strongest bonds, judged by their lengths, form layers, and the shortest contact between those is Br–Br at 3.60 Å.", "Against the structure on which the magnetic orders were first compared, the lowest one's relaxation strains the crystal by up to 19.8% and shifts atoms by up to 0.79 Å.", "Occupations of the d shells' natural orbitals, out of 1 for each spin, with U = 1.7 eV on Mn: Mn, majority 1.00 × 4, 0.98 and minority 0.11, 0.10, 0.03, 0.02 × 2.", "The crystal has moments on Cu, which has no U, and in our tests on such compounds the gap in r²SCAN+U+rVV10 was typically a third of HSE06's."]}, "run_times": {"relaxation_and_ground_state": ["The learned potential PET-OMat, first guess at the structure, which DFT may not use (11 atoms): 10 s on 4 vCPUs (AMD EPYC).", "r²SCAN+U+rVV10 single point, 2 runs (11 atoms, 36 k-points, spin-polarised): 27 to 36 s each on 4 vCPUs (Intel Xeon).", "r²SCAN+U+rVV10 single point, 35 runs (spin-polarised): from 8 s (11 atoms, 60 k-points, light settings) to 41 s (22 atoms, 48 k-points, light settings) on 16 vCPUs, summing to 11 min.", "r²SCAN+U+rVV10 search for the lowest filling of the orbitals (11 atoms, 9 k-points, spin-polarised, light settings): 96 s on 4 vCPUs (Intel Xeon).", "r²SCAN+U+rVV10 relaxation, 13 runs (spin-polarised): from 10 s (11 atoms, 60 k-points, 5 steps) to 2.9 min (22 atoms, 72 k-points, 14 steps) on 16 vCPUs, summing to 11 min.", "r²SCAN+U+rVV10 single point with band energies, 3 runs (22 atoms, 72 k-points, spin-polarised): from 18 s (bands at 30 k-points) to 1.7 min (bands at 136 k-points) on 16 vCPUs, summing to 2.8 min.", "Together these used 6.9 vCPU-hours."]}}